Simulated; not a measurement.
{"material": "amorphous Si₇₅Mg₁₉Ca₆ oxide", "family": "silicate glasses and oxynitrides", "design": {"base": "Si", "second": "Mg", "second_percent": 19, "third": "Ca", "third_percent": 6, "fourth": null, "fourth_percent": 0, "nitrogen": 0}, "nominal_atomic_percent": {"Ca": 2.18, "Mg": 6.91, "O": 63.64, "Si": 27.27}, "method": "One cell of this glass, which learned potentials quenched from the melt and DFT then relaxed. One cell's values scatter about the glass's. Springs kept the hot anions from pairing. So fast a quench leaves more disorder than a real glass has, and the composition may really crystallise or unmix. VASP then calculated the cells in r²SCAN+rVV10 at one k-point, without spin. A cell counts as relaxed if no force is over 0.15 eV/Å. A learned potential proposes how the ions follow a strain or a field, and directions in which it slides are pinned. That can leave one cell's modulus a fifth too high. The moduli are Voigt's averages, an upper bound. Neighbours are counted within 1.32 times the cation's usual distance to its three nearest anions, and their means are over the cations. The mean bond length averages each kind of bond's median. The formation energy is from the elements' crystals and molecules, whose runs had their own cutoff and k-meshes, with no correction. The electrons' responses are plain r²SCAN's. The spectrum is of independent electrons on a finer mesh, with the empty bands raised by HSE06's shift. Tauc's line is fitted where α is 30,000 to 200,000 per cm, and no gap is given where it ends well below the cells' lowest transitions. The index is at 633 nm, from ε∞ in a finite field, with that spectrum's dispersion.", "check_against_measurements": {"summary": "Against measurements on dense films and bulk glasses of oxides and oxynitrides, this method's mean error, and its root-mean-square error in a change, were: density 1% low and 5% (45 cases); Young's modulus 18% low and 21% (29 cases); index 1% high and 3% (34 cases); dielectric constant κ 3% low and 37% (76 cases); Tauc gap 13% low and 23% (31 cases, and 1 with no value). Over amorphous materials of all sorts, they were 1% high and 2% for 50 bond lengths, and 1% high and 13% for 53 coordination numbers. No formation energy or thermal conductivity was compared.", "properties": {"density": {"bar": "met", "least_change_taken_as_resolved": "12%"}, "Young's modulus": {"bar": "missed, with an error in a change of 21% (23% among films), against a bar of 11% and 64% for predicting no change", "least_change_taken_as_resolved": "26%"}, "refractive index": {"bar": "missed, with an error in a change of 4.1% among films, against a bar of 3.5% and 19% for predicting no change", "least_change_taken_as_resolved": "7%"}, "dielectric constant κ": {"bar": "missed, with an error in a change of 37% (45% among films), against a bar of 15% and 90% for predicting no change", "least_change_taken_as_resolved": "57%"}, "Tauc gap": {"bar": "missed, with an error in a change of 23%, against a bar of 9% and 39% for predicting no change", "least_change_taken_as_resolved": "26%"}, "mean bond length": {"bar": "missed, with an error in a change of 2.7% among films, against a bar of 2% and 22% for predicting no change", "least_change_taken_as_resolved": "4%"}, "mean coordination number": {"bar": "missed, with an error in a change of 13% (15% among films), against a bar of 10% and 69% for predicting no change", "least_change_taken_as_resolved": "17%"}}}, "atoms_in_the_cell": {"Ca": 2, "Mg": 7, "O": 63, "Si": 27}, "density_g_per_cm3": 2.535, "youngs_modulus_gpa": 75.369, "mean_coordination": 4.25, "mean_bond_length_angstrom": 1.782, "formation_energy_ev_per_atom": -2.998, "static_dielectric_constant": 5.332, "refractive_index": 1.539, "tauc_gap_ev": 6.651, "bulk_modulus_gpa": 40.694, "shear_modulus_gpa": 31.632, "electronic_dielectric_constant": 2.338, "hse06_gap_between_levels_at_gamma_ev": 5.332, "failures": [], "structure_from_the_learned_potential": {"cubic_cell_side_angstrom": 11.005, "positions_angstrom": {"Ca": [[7.34, 7.777, 7.961], [3.493, 1.39, 4.318]], "Mg": [[7.987, 10.204, 9.507], [2.06, 4.424, 6.1], [9.436, 1.415, 9.086], [5.728, 5.277, 8.749], [2.472, 6.171, 3.608], [5.691, 2.737, 7.164], [4.005, 9.545, 3.878]], "O": [[10.197, 6.629, 1.912], [0.385, 6.581, 7.611], [3.309, 3.417, 1.251], [8.183, 2.648, 4.838], [6.591, 3.776, 3.047], [5.603, 4.705, 0.866], [9.208, 8.838, 3.01], [2.33, 10.31, 4.563], [6.731, 6.333, 9.979], [1.426, 6.401, 5.205], [5.491, 2.686, 5.182], [2.251, 10.791, 7.141], [3.655, 5.224, 10.174], [8.017, 7.693, 0.959], [6.605, 0.112, 0.904], [3.384, 8.167, 8.838], [1.368, 2.197, 2.666], [1.942, 4.19, 4.119], [9.006, 5.853, 8.395], [7.114, 3.979, 7.88], [9.38, 1.23, 6.734], [8.338, 4.768, 1.396], [10.22, 3.056, 9.323], [1.766, 3.78, 9.037], [2.453, 1.137, 0.543], [2.886, 8.171, 0.479], [6.86, 0.622, 6.702], [8.49, 10.427, 4.963], [10.877, 2.581, 4.853], [5.31, 6.888, 7.554], [4.551, 1.021, 7.386], [9.566, 3.892, 6.664], [7.548, 7.957, 4.846], [6.709, 1.234, 3.269], [6.684, 9.656, 3.083], [10.571, 4.207, 2.821], [7.508, 1.064, 9.614], [4.46, 10.992, 2.577], [9.921, 7.186, 5.568], [6.826, 8.844, 9.956], [10.069, 7.965, 9.419], [4.528, 3.701, 8.408], [7.77, 5.836, 6.235], [0.055, 5.498, 10.015], [5.411, 7.636, 0.971], [8.629, 5.71, 3.784], [2.895, 5.447, 7.458], [5.411, 9.45, 7.504], [1.271, 9.388, 9.864], [2.689, 1.418, 9.056], [10.433, 8.969, 0.747], [4.93, 10.66, 5.171], [0.813, 3.348, 0.402], [3.75, 10.295, 10.237], [8.437, 9.808, 7.596], [9.901, 10.618, 9.785], [0.779, 8.826, 6.234], [3.596, 7.848, 3.07], [7.11, 2.653, 0.62], [3.376, 8.507, 6.227], [4.955, 1.582, 10.488], [3.42, 5.906, 1.687], [2.515, 2.39, 6.421]], "Si": [[5.417, 10.839, 6.648], [3.912, 7.504, 1.527], [9.443, 5.3, 2.45], [3.168, 4.526, 8.708], [6.722, 7.593, 10.952], [8.336, 10.937, 6.49], [2.158, 9.639, 5.996], [9.51, 2.567, 5.73], [0.663, 3.333, 3.628], [10.707, 9.29, 10.183], [3.503, 0.868, 10.337], [6.916, 3.986, 1.482], [0.445, 7.249, 6.126], [10.433, 6.47, 8.895], [6.529, 1.36, 10.86], [4.33, 8.141, 7.518], [7.976, 9.263, 3.957], [1.949, 2.52, 1.168], [2.819, 8.99, 10.093], [2.893, 1.242, 7.47], [4.008, 4.751, 0.68], [0.409, 3.886, 9.913], [6.7, 2.584, 4.145], [9.438, 8.049, 1.61], [8.505, 6.66, 5.058], [8.378, 4.776, 7.343], [6.046, 0.019, 2.438]]}}, "structure_relaxed_by_dft": {"cubic_cell_side_angstrom": 10.973, "positions_angstrom": {"Ca": [[7.33, 7.745, 7.94], [3.486, 1.404, 4.304]], "Mg": [[7.959, 10.178, 9.478], [2.046, 4.415, 6.08], [9.392, 1.43, 9.056], [5.725, 5.247, 8.719], [2.469, 6.147, 3.6], [5.683, 2.718, 7.153], [3.98, 9.53, 3.852]], "O": [[10.2, 6.614, 1.904], [0.397, 6.578, 7.61], [3.309, 3.384, 1.245], [8.16, 2.643, 4.836], [6.579, 3.78, 3.034], [5.589, 4.689, 0.846], [9.186, 8.802, 3.015], [2.322, 10.304, 4.55], [6.724, 6.303, 9.947], [1.397, 6.366, 5.187], [5.469, 2.687, 5.172], [2.233, 10.756, 7.136], [3.623, 5.21, 10.144], [8.011, 7.671, 0.955], [6.597, 0.111, 0.892], [3.38, 8.12, 8.812], [1.366, 2.171, 2.662], [1.959, 4.163, 4.105], [8.981, 5.843, 8.371], [7.112, 3.936, 7.876], [9.355, 1.226, 6.73], [8.33, 4.763, 1.374], [10.173, 3.073, 9.292], [1.741, 3.787, 8.985], [2.429, 1.103, 0.545], [2.875, 8.132, 0.476], [6.84, 0.624, 6.688], [8.46, 10.403, 4.945], [10.856, 2.551, 4.841], [5.312, 6.855, 7.516], [4.529, 1.019, 7.365], [9.564, 3.889, 6.642], [7.503, 7.932, 4.846], [6.691, 1.237, 3.256], [6.657, 9.624, 3.069], [10.546, 4.186, 2.819], [7.466, 1.068, 9.556], [4.439, 0.001, 2.553], [9.865, 7.162, 5.587], [6.802, 8.818, 9.924], [10.018, 7.961, 9.401], [4.515, 3.682, 8.39], [7.727, 5.786, 6.218], [0.055, 5.503, 10.015], [5.406, 7.604, 0.976], [8.606, 5.702, 3.765], [2.909, 5.445, 7.415], [5.391, 9.415, 7.478], [1.273, 9.364, 9.819], [2.669, 1.422, 9.04], [10.417, 8.969, 0.752], [4.917, 10.631, 5.147], [0.818, 3.341, 0.4], [3.757, 10.255, 10.193], [8.413, 9.767, 7.574], [9.869, 10.612, 9.754], [0.756, 8.809, 6.201], [3.588, 7.825, 3.07], [7.107, 2.645, 0.612], [3.351, 8.478, 6.203], [4.931, 1.589, 10.468], [3.41, 5.878, 1.69], [2.494, 2.393, 6.405]], "Si": [[5.397, 10.805, 6.628], [3.904, 7.476, 1.527], [9.43, 5.289, 2.435], [3.155, 4.521, 8.672], [6.711, 7.566, 10.923], [8.313, 10.901, 6.474], [2.138, 9.618, 5.976], [9.491, 2.556, 5.719], [0.67, 3.312, 3.62], [10.678, 9.285, 10.151], [3.49, 0.856, 10.311], [6.908, 3.983, 1.465], [0.428, 7.226, 6.115], [10.4, 6.467, 8.887], [6.509, 1.363, 10.82], [4.316, 8.1, 7.485], [7.946, 9.23, 3.949], [1.942, 2.495, 1.166], [2.815, 8.953, 10.058], [2.872, 1.243, 7.454], [3.993, 4.728, 0.675], [0.401, 3.89, 9.888], [6.681, 2.587, 4.133], [9.433, 8.031, 1.608], [8.458, 6.63, 5.052], [8.364, 4.75, 7.333], [6.029, 0.022, 2.423]]}}, "run_times": ["melt and quench on the learned potential PET-MAD-S 1.6 (with VASP's single points, to correct its pressure), 6 runs (99 atoms): 7,748 to 8,248 s each on 4 vCPUs (AMD EPYC).", "r²SCAN+rVV10 relaxation in VASP, 6 runs (99 atoms): 340 to 1,232 s each on 16 vCPUs (AMD EPYC).", "r²SCAN response to a field in VASP, 4 runs (99 atoms): 855 to 1,444 s each on 16 vCPUs (AMD EPYC, Intel Xeon).", "r²SCAN+rVV10 force constants in VASP, 4 runs (99 atoms): 600 to 1,283 s each on 16 vCPUs (AMD EPYC).", "r²SCAN+rVV10 elastic constants in VASP, 6 runs (99 atoms): 874 to 1,359 s each on 16 vCPUs (AMD EPYC).", "HSE06 levels in VASP, 4 runs (99 atoms): 120 to 258 s each on 16 vCPUs (AMD EPYC).", "r²SCAN optical spectrum in VASP, 4 runs (99 atoms): 466 to 784 s each on 16 vCPUs (AMD EPYC).", "r²SCAN response to a field in VASP (again, by damped steps, as the Born charges had missed their sum rule) (99 atoms): 2,422 s on 16 vCPUs (AMD EPYC)."]}